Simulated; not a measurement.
{"step": "Al(CH3CH(CH2)CH3)I2* → AlI2* + CH3CH(CH2)CH3*", "abbreviations": {"CH3CH(CH2)CH3": "isobutyl, C4H9"}, "face": "θ-CuAl₂(001)", "about": "Part of a network of reactions for the thermal atomic layer deposition of CuAl2 on itself. The slab was cut from the crystal at rev-vdW-DF2's lattice (a = 6.044, c = 4.870 Å), and is 7.1 Å thick, with its lowest 55% of atoms held and Al outermost. In rev-vdW-DF2 it had the lowest surface energy of 29 endings of 9 low-index faces that aren't polar, each in its smallest cell, at chemical potentials midway between those of the film's equilibria with its two neighbouring solids. In rev-vdW-DF2's tests of this slab with Cl, CO and an adatom, a finer k-mesh than the energies' moved an energy of adsorption by up to 0.07 eV (5.8%), a wider cell (where the site was the same) by 0.02 eV (1.8%), and more held layers by 0.10 eV (8.0%), where the percentages are of those energies' mean size. The film is taken to be this form of the crystal, though it may grow in another, or be amorphous.", "method": "Plane-wave PAW DFT in our DFT code. rev-vdW-DF2 made the structures and vibrations, from starts that learned potentials proposed, and r²SCAN+rVV10, optB88-vdW and RPBE are single points on those structures. optB88-vdW is close kin to rev-vdW-DF2, so their agreement shows little, and RPBE has no dispersion, so it binds large fragments too weakly. A star marks what is adsorbed. Each fragment is alone in its cell on a clean face, where a film that grows is crowded and rough. Energies are electronic, with no zero-point energy unless they say so. The slab is Al64Cu24, with its lowest 48 atoms held, in a cell of 1.46 nm² by 27.5 Å, with a dipole correction. Its k-mesh is 3×3 for structures and 3×3 for energies, which are extrapolated from a Gaussian smearing of 0.2 eV. Each energy had a search for lower electronic states. rev-vdW-DF2's also tested for a magnet, and the other methods have spin only where it found one. Wavenumbers are with the slab held still, so by the reduced mass the stretch of a bond to one of its atoms is too low, by up to about half where that atom is much the lighter. Reactants and products are each at their lowest found, and apart, from runs that aren't among those timed here. Free molecules and solids were relaxed in rev-vdW-DF2 too, in cells and meshes of their own, and each method has one cutoff for them and the slab. Atoms count as bonded within 1.22 times the sum of their covalent radii plus 0.1 Å, and hollows of different stacking aren't told apart.", "search": "The learned potential PET-MAD began 18 scans and 40 guesses with the bonds half made, and refined the lowest, which it also tried at 24 other places. Another learned potential climbed from 32 copies of the lowest tops. DFT tried 5 of the lowest paths, and a lower one may exist. Moves between sites and conformers are taken to be faster than the step. One calculator jumped between all these structures, which is the likely cause of any warning on its trajectory's energy.", "known_errors": ["Against 15 barriers of small molecules on Ru, Rh, Ir and NiAl, derived from measurements (three are those of functionals that match molecular beams, one of them RPBE), the mean absolute error was 0.41 eV (46% of the mean size) in rev-vdW-DF2, 0.50 (55%) in r²SCAN+rVV10, 0.35 (39%) in optB88-vdW and 0.16 (18%) in RPBE. On average rev-vdW-DF2 put the 7 from the gas 0.56 eV (77%) too low, the 5 splittings on the surface 0.29 eV (31%) too low and the 3 recombinations 0.28 eV (22%) too high. In rev-vdW-DF2, 29 differences between them of over 0.2 eV (0.87 on average) were 58% off, and 86% had the right sign. So rev-vdW-DF2 missed our pass mark (0.2 eV and 25%, with differences under 50% off and 85% right in sign). RPBE met it. Trends between faces are barely tested. No measured case had a halogen, a precursor or a large ligand, or was on Mo or a silicide.", "In all 26 whole reactions that were checked against tabulated enthalpies (of metal halides, carbonyls and RuO₄), all four methods put the way from the gaseous precursor to the film too far uphill, by a mean 1.6 to 1.9 eV a molecule (47% to 57% of the mean size). Their spread doesn't show this error, and how it's shared among the steps is unknown.", "A random 162 steps were searched again on PET-MAD alone, about three times as hard and from another seed. In rev-vdW-DF2 its top was over 0.1 eV lower (about 14% of a typical barrier) in 24, and that much higher in 11. Only 10 of the lower ones were converged saddles that lead to the products, and those were at most 0.5 eV lower.", "As a test of the program alone, VASP made r²SCAN+rVV10 single points on the same structures for 1099 steps of smaller fragments without spin. Its barriers differed from our DFT code's by a mean 0.004 eV (0.6% of their mean size), and by at most 0.03."], "outcome": "The top is a saddle that was converged on DFT's forces, with a negative curvature along its mode. DFT relaxations from its two sides gave the structures before and after it. Those could stop at 0.05 eV/Å, so either may be a shelf and no true minimum.", "top_above_the_reactants_eV": {"rev-vdW-DF2": 0.83, "r²SCAN+rVV10": 0.71, "optB88-vdW": 0.96, "RPBE": 1.01, "range": "0.30 eV, 34% of their mean size (0.25 eV without RPBE)"}, "top_above_the_free_molecule_eV": {"rev-vdW-DF2": -1.27, "r²SCAN+rVV10": -1.36, "optB88-vdW": -1.28, "RPBE": 0.06, "range": "1.42 eV, 143% of their mean size (0.09 eV without RPBE)", "signs": "differ, but only by RPBE's"}, "reaction_energy_eV": {"rev-vdW-DF2": 0.17, "r²SCAN+rVV10": 0.17, "optB88-vdW": 0.15, "RPBE": 0.08, "range": "0.09 eV, 63% of their mean size (0.02 eV without RPBE)", "signs": "agree"}, "rates": {"about": "By transition-state theory, at kT/h over the highest in free energy of the top and the two sides, with no tunnelling, diffusion or count of equivalent paths. Where two fragments meet, a constant is per site, and is to be multiplied by both coverages. The adsorbate's atoms vibrate harmonically on a rigid slab, with imaginary modes and those under 50 cm⁻¹ raised to that, which understates the entropy of what is loosely bound.", "°C": [200, 300, 400], "forward": {"rev-vdW-DF2_zero_point_change_to_the_top_eV": -0.03, "rev-vdW-DF2_prefactor_over_the_top_at_300_°C_per_s": "2.4e+12", "log10_rate_constant_per_s": {"rev-vdW-DF2": [3.8, 5.3, 6.4], "r²SCAN+rVV10": [5.2, 6.4, 7.3], "optB88-vdW": [2.5, 4.2, 5.5], "RPBE": [1.9, 3.7, 5.0], "range": [3.3, 2.7, 2.3], "range_without_RPBE": [2.7, 2.2, 1.8]}}, "backward": {"rev-vdW-DF2_zero_point_change_to_the_top_eV": -0.02, "rev-vdW-DF2_prefactor_over_the_top_at_300_°C_per_s": "1.7e+12", "log10_rate_constant_per_s": {"rev-vdW-DF2": [5.3, 6.5, 7.4], "r²SCAN+rVV10": [6.7, 7.6, 8.3], "optB88-vdW": [3.8, 5.3, 6.3], "RPBE": [2.5, 4.2, 5.4], "range": [4.2, 3.4, 2.9], "range_without_RPBE": [2.9, 2.3, 2.0]}}, "from_the_gas": {"about": "Of an ideal gas that is trapped at every collision, and then either leaves or takes this step, on 15 sites a nm².", "collisions_per_site_and_s_at_10_Pa": [4400.0, 4000.0, 3700.0], "log10_chance_per_collision": {"rev-vdW-DF2": [0.0, 0.0, 0.0], "r²SCAN+rVV10": [0.0, 0.0, 0.0], "optB88-vdW": [0.0, 0.0, 0.0], "RPBE": [-6.8, -6.6, -6.4], "range": [6.8, 6.6, 6.4], "range_without_RPBE": [0.0, 0.0, 0.0]}}}, "in_rev-vdW-DF2": {"apart": {"Al(CH3CH(CH2)CH3)I2*": "Al to 1 Al; I to 1 Al (×2)", "AlI2*": "Al to 2 Al; I to 1 Al (×2)", "CH3CH(CH2)CH3*": "C to 1 Al"}, "along_the_path": {"before": {"eV_against_the_top_on_the_structures_mesh": -0.22, "parting_Al1–C2_Å": 2.02, "bonded": "Al to 2 Al and 1 Cu; I to 1 Al (×2)"}, "top": {"eV_against_the_top_on_the_structures_mesh": 0.0, "parting_Al1–C2_Å": 2.52, "bonded": "Al to 4 Al and 1 Cu; C to 1 Al; I to 1 Al"}, "after": {"eV_against_the_top_on_the_structures_mesh": -0.19, "parting_Al1–C2_Å": 3.63, "bonded": "Al to 3 Al and 1 Cu; C to 1 Al; I to 1 Al (×2)"}}, "at_the_top": {"bonds_to_the_slab_Å": {"Al1–Cu(s)": [2.45], "Al1–Al(s)": [2.75, 2.82, 2.87, 3.02], "C2–Al(s)": [2.12], "I15–Al(s)": [3.06]}, "own_bonds_Å": {"Al1–C2": 2.52, "C2–C5": 1.55, "C5–C7": 1.53, "C5–C11": 1.53, "Al1–I15": 2.64, "Al1–I16": 2.66}, "bader_charge_e": -0.69, "bader_charges_e": {"Al1": 1.47, "C2": -0.76, "C5": 0.08, "C7": 0.02, "C11": 0.02, "I15": -0.68, "I16": -0.67}, "work_function_eV": {"clean": 4.06, "with_it": 4.16}, "d_band_centre_of_the_bonded_atoms_when_clean_eV": -3.8, "largest_move_of_a_slab_atom_Å": 0.47, "wavenumbers_cm-1": "59i 18 36 40 49 52 68 76 89 90 139 181 222 235 278 292 297 358 390 504 515 806 887 911 940 988 1060 1125 1156 1192 1285 1302 1329 1359 1365 1407 1427 1443 1448 2838 2866 2879 2904 2928 2955 2992 2999 3005", "structure_Å": "Al1 0.00 0.00 1.66; C2 -1.99 1.32 2.48; H3 -2.10 2.42 2.40; H4 -1.03 1.29 3.05; C5 -3.08 0.74 3.41; H6 -3.19 -0.34 3.20; C7 -2.66 0.89 4.88; H8 -1.71 0.39 5.08; H9 -3.42 0.47 5.55; H10 -2.54 1.96 5.14; C11 -4.44 1.41 3.19; H12 -5.19 1.02 3.90; H13 -4.83 1.20 2.18; H14 -4.38 2.50 3.31; I15 -0.74 -2.07 3.12; I16 1.75 1.43 3.06; Cu(s) -0.18 -0.14 -0.78; Al(s) 0.80 2.15 0.01; Al(s) 2.06 -1.18 0.04; Al(s) -2.26 0.96 0.41; Al(s) -1.18 -2.31 0.10"}}, "notes": ["No barrier was sought between the gas and its adsorbed state."], "run_times": ["a search for a fragment's poses with the learned potential PET-MAD (104 atoms): 704 s on 16 vCPUs (AMD EPYC).", "a search for a step's saddles with the learned potential PET-MAD (104 atoms): 1,670 s on 16 vCPUs (Intel Xeon).", "rev-vdW-DF2 search for a saddle and its ends in our DFT code, with the learned potential PET-MAD choosing the steps, 2 runs (104 atoms): 1,837 to 2,365 s each on 16 vCPUs (AMD EPYC, Intel Xeon).", "rev-vdW-DF2 relaxation of a slab in our DFT code (88 atoms): 45 s on 16 vCPUs (AMD EPYC).", "rev-vdW-DF2 single point on a slab in our DFT code, with a search for lower electronic states, 3 runs (88 to 104 atoms): 40 to 402 s each on 16 vCPUs (AMD EPYC, Intel Xeon).", "r²SCAN+rVV10 single point on a slab in our DFT code, with a search for lower electronic states, 2 runs (88 to 104 atoms): 124 to 257 s each on 16 vCPUs (AMD EPYC).", "optB88-vdW single point on a slab in our DFT code, with a search for lower electronic states, 2 runs (88 to 104 atoms): 56 to 58 s each on 16 vCPUs (AMD EPYC, Intel Xeon).", "RPBE single point on a slab in our DFT code, with a search for lower electronic states, 2 runs (88 to 104 atoms): 32 to 64 s each on 16 vCPUs (AMD EPYC).", "searches for saddles and their ends with a learned potential, and not DFT (104 atoms): 23 s on one shared H100.", "rev-vdW-DF2 force constants of an adsorbate by finite differences in our DFT code, 3 runs (104 atoms): 804 to 3,859 s each on 16 vCPUs (AMD EPYC, Intel Xeon)."]}